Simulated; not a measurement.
{"formula": "Rb4Sm3BiSe8", "space_group": "R-3m", "property": "refractive index and optical absorption", "method": {"name": "r²SCAN+rVV10 by independent particles, moved to HSE06's gap, without excitons, local fields, phonons or spin–orbit coupling", "program": "our DFT code", "known_error": "We have no test with 4f electrons held in the core, and in our tests on 54 other crystals with direct gaps over 1.2 eV, it missed the refractive index measured below the gap by 3% on average."}, "notes": ["If p, d or f levels of Bi form a band edge, spin–orbit coupling mixes them, which can brighten a weak or forbidden transition, though not one that parity forbids, and can shrink the spread between polarisations. The 4f electrons of Sm are held in the core, so every transition from or to them is missing, and the real crystal can absorb light below these onsets.", "The onsets share the error of HSE06's gap. In our tests on 56 compounds of Tl, Pb or Bi, HSE06 without spin–orbit coupling missed the measured gap by 0.5 eV on average, and was usually too wide.", "The remaining notes are on the crystal's structure and ground state.", "Sm is calculated as trivalent, with its 4f electrons held in the core, so their moment and levels are left out. Its PAW file is pslibrary's, regenerated with an added f projector that was set by agreement with VASP.", "Sm's empty 4f level may really lie below the conduction band, and narrow the gap.", "Without spin–orbit coupling, the gap in r²SCAN+rVV10 of a compound of Pb, Bi or Po can be far wider than the real one, as it is in PbTe and Bi₂Te₃.", "With spin–orbit coupling a gap in r²SCAN+rVV10 is usually too narrow, so it needn't be nearer the real one than the gap without.", "The ground state's values with spin–orbit coupling are our DFT code's without it, plus the changes that VASP finds in r²SCAN, since our DFT code can't add it with our PAW files that hold 4f electrons in the core."], "caution": "Some of these results are doubtful; see the notes after them.", "structure": {"cell": {"a": 8.569, "c": 23.705}, "sites": [["Rb", "3a", 0, 0, 0], ["Rb", "9e", 0.5, 0, 0], ["Sm", "9d", 0.5, 0, 0.5], ["Bi", "3b", 0, 0, 0.5], ["Se", "6c", 0, 0, 0.2337], ["Se", "18h", 0.1656, 0.8344, 0.0993]], "relaxed_in": "r²SCAN+rVV10", "starting_structure": "a calculated one from the Alexandria database"}, "values": {"refractive_index_at_long_wavelengths": 2.41, "electronic_permittivity": 5.79, "refractive_index_at_589_nm": 2.6, "refractive_index_at_589_nm_by_polarisation": {"across c": 2.67, "along c": 2.44}, "birefringence_at_long_wavelengths": 0.163, "birefringence_at_589_nm": 0.236, "abbe_number": 9.1, "onset_of_direct_absorption_at_1_per_μm_eV": 3.05, "onset_above_band_gap_eV": 0.15, "onset_of_direct_absorption_at_10_per_μm_eV": 3.43, "direct_absorption_at_589_nm_per_μm": 0, "efficiency_of_an_ideal_solar_cell_0.5_μm_thick_by_direct_absorption_percent": 3.9}, "ground_state": {"method": "r²SCAN+rVV10", "program": "our DFT code", "energy_above_hull_meV_per_atom": 0, "magnetic_order_without_4f_moments": "none"}, "notes_on_the_results": {"notes": ["Every transition is moved up by 0.50 eV, which makes the least direct gap 2.98 eV, as in HSE06. The band gap in HSE06 is 2.90 eV, and without phonons nothing is absorbed between the two. The calculated cell is nearly 4 copies of a smaller one, whose bands it folds together, so the least direct gap here may be an indirect gap of that smaller cell.", "The transition across r²SCAN+rVV10's least direct gap, at Γ in this cell's folded zone, is weak: its Kane energy 2|p|²/m is 0.61 eV, as a mean over polarisations (0.88 across c and 0.07 along c). Several states lie at each end, and the Kane energy is summed over those at one end. The first transition at that point whose mean Kane energy is 1 eV or more lies 0.58 eV higher.", "Some polarisation reaches 1 per μm at 3.02 eV, and at 3.37 eV all of them do, a spread of 0.35 eV. By axis, it is first reached at 3.02 eV across c and 3.37 eV along c.", "Up to 10 eV, the mean ε₂, smoothed by 0.1 eV, has peaks of 9.9 at 4.3 eV and 7.3 at 6.4 eV.", "Sunlight (AM1.5G) offers 2.4 mA/cm² above the band gap of 2.90 eV, of which a film 500 nm thick on a mirror, with no reflection at its front, absorbs 1.6 by direct transitions. With only the radiative loss of a perfect absorber with that gap, a film's efficiency would be 3.9%.", "Spin–orbit coupling, which is left out, narrows the band gap by an estimated 0.33 eV, and may move the onsets by as much. The Abbe number would be lower, with the edge so near to blue light. A solar cell's efficiency could be far from this one.", "The remaining notes are on the crystal's structure and ground state.", "The ground state's band edges weren't searched for again with spin–orbit coupling, so its gap with that may be too wide."]}, "run_times": {"this_property": ["Our DFT code, HSE06 single point with band energies (16 atoms, 25 k-points, bands at 4 k-points): 2.3 min on 16 vCPUs (Intel Xeon).", "Our DFT code, r²SCAN+rVV10 single point with independent-particle optics (16 atoms, 50 k-points, 209 bands, k·p interpolation between the k-points): 70 s on 4 vCPUs (AMD EPYC).", "Our DFT code, r²SCAN+rVV10 single point with independent-particle optics (16 atoms, 50 k-points, 1 k-point for the optics, 46 empty bands): 40 s on 4 vCPUs (AMD EPYC).", "Together these used 44 vCPU-minutes."]}}